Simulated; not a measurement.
{"series": "The ions of ZrBr2X, in the gas", "what_changes": "the ligand X", "about": "These values are gathered from the members' own records, and the series may have further members that aren't given here. A pair of members is compared in the methods that have both. The methods disagree on it if two put it in opposite orders, each by more than any stated margin, and it's otherwise too close to tell if one is within that margin. Signs are counted likewise. A percentage is null where the mean size is within the margin. Agreement between methods doesn't show that they're right.", "quantities": [{"quantity": "the vertical ionisation energy, in eV", "methods_and_checks": ["Single points in PySCF, in a triple-zeta basis with diffuse functions (quadruple zeta for CCSD(T)), on ωB97X-D3(BJ) structures, with a shared spin–orbit shift and, unless the value is vertical, zero-point energy. A member may never have been made. The check that follows covers only the members that are marked as within it. On 24 measured vertical ionisation energies of transition metals' compounds (d⁰ and d¹⁰ halides and oxides, metallocenes and two carbonyls), ωB97M-V is off by a mean of 0.22 eV (2.3%), which passes the limit of 5% that was set beforehand, as do its trends."], "members": [{"member": "ZrCpBr2 (X = Cp)", "ωB97M-V": 6.95, "PBE0-D3(BJ)": 6.89, "r²SCAN-D4": 6.88, "B2GP-PLYP-D3(BJ)": 6.83, "CCSD(T)": 6.92}, {"member": "ZrClBr2 (X = Cl)", "note": "It's within the check.", "ωB97M-V": 7.98, "PBE0-D3(BJ)": 7.9, "r²SCAN-D4": 7.85, "B2GP-PLYP-D3(BJ)": 7.85, "CCSD(T)": 7.92}, {"member": "ZrBr3 (X = Br)", "note": "It's within the check.", "ωB97M-V": 7.93, "PBE0-D3(BJ)": 7.83, "r²SCAN-D4": 7.77, "B2GP-PLYP-D3(BJ)": 7.77, "CCSD(T)": 7.85}], "agreement": {"margin": 0.05, "all methods": {"on_each_member's_sign": {"agree": 3, "disagree": 0}, "on_each_pair's_order": {"agree": 2, "disagree": 0, "too_close_to_tell": 1}}, "PBE0-D3(BJ) against ωB97M-V": {"on_each_member's_sign": {"agree": 3, "disagree": 0}, "on_each_pair's_order": {"agree": 2, "disagree": 0, "too_close_to_tell": 1}, "mean_difference": -0.08, "mean_absolute_difference_as_percent_of_the_mean_size": 1.0, "mean_absolute_difference_in_changes_between_members_as_percent_of_their_mean_size": 3.9}, "r²SCAN-D4 against ωB97M-V": {"on_each_member's_sign": {"agree": 3, "disagree": 0}, "on_each_pair's_order": {"agree": 2, "disagree": 0, "too_close_to_tell": 1}, "mean_difference": -0.12, "mean_absolute_difference_as_percent_of_the_mean_size": 1.6, "mean_absolute_difference_in_changes_between_members_as_percent_of_their_mean_size": 8.7}, "B2GP-PLYP-D3(BJ) against ωB97M-V": {"on_each_member's_sign": {"agree": 3, "disagree": 0}, "on_each_pair's_order": {"agree": 2, "disagree": 0, "too_close_to_tell": 1}, "mean_difference": -0.137, "mean_absolute_difference_as_percent_of_the_mean_size": 1.8, "mean_absolute_difference_in_changes_between_members_as_percent_of_their_mean_size": 3.9}, "CCSD(T) against ωB97M-V": {"on_each_member's_sign": {"agree": 3, "disagree": 0}, "on_each_pair's_order": {"agree": 2, "disagree": 0, "too_close_to_tell": 1}, "mean_difference": -0.0567, "mean_absolute_difference_as_percent_of_the_mean_size": 0.7, "mean_absolute_difference_in_changes_between_members_as_percent_of_their_mean_size": 4.9}}}, {"quantity": "the adiabatic ionisation energy, in eV", "methods_and_checks": ["Single points in PySCF, in a triple-zeta basis with diffuse functions (quadruple zeta for CCSD(T)), on ωB97X-D3(BJ) structures, with a shared spin–orbit shift and, unless the value is vertical, zero-point energy. A member may never have been made. Each ion has the lowest form that any start reached. Other isomers weren't searched for, and may lie lower. The check that follows covers only the members that are marked as within it. On 23 measured adiabatic ionisation energies of transition metals' compounds (small oxides, carbonyls, Cp compounds and three monofluorides), ωB97M-V is off by a mean of 0.22 eV (2.9%), which passes the limit of 5% that was set beforehand, as do its trends."], "members": [{"member": "ZrCpBr2 (X = Cp)", "ωB97M-V": 6.89, "PBE0-D3(BJ)": 6.82, "r²SCAN-D4": 6.84, "B2GP-PLYP-D3(BJ)": 6.78, "CCSD(T)": 6.88}, {"member": "ZrClBr2 (X = Cl)", "ωB97M-V": 7.79, "PBE0-D3(BJ)": 7.68, "r²SCAN-D4": 7.65, "B2GP-PLYP-D3(BJ)": 7.67, "CCSD(T)": 7.76}, {"member": "ZrBr3 (X = Br)", "ωB97M-V": 7.75, "PBE0-D3(BJ)": 7.62, "r²SCAN-D4": 7.59, "B2GP-PLYP-D3(BJ)": 7.59, "CCSD(T)": 7.7}], "agreement": {"margin": 0.05, "all methods": {"on_each_member's_sign": {"agree": 3, "disagree": 0}, "on_each_pair's_order": {"agree": 2, "disagree": 0, "too_close_to_tell": 1}}, "PBE0-D3(BJ) against ωB97M-V": {"on_each_member's_sign": {"agree": 3, "disagree": 0}, "on_each_pair's_order": {"agree": 2, "disagree": 0, "too_close_to_tell": 1}, "mean_difference": -0.103, "mean_absolute_difference_as_percent_of_the_mean_size": 1.4, "mean_absolute_difference_in_changes_between_members_as_percent_of_their_mean_size": 6.7}, "r²SCAN-D4 against ωB97M-V": {"on_each_member's_sign": {"agree": 3, "disagree": 0}, "on_each_pair's_order": {"agree": 2, "disagree": 0, "too_close_to_tell": 1}, "mean_difference": -0.117, "mean_absolute_difference_as_percent_of_the_mean_size": 1.6, "mean_absolute_difference_in_changes_between_members_as_percent_of_their_mean_size": 12.2}, "B2GP-PLYP-D3(BJ) against ωB97M-V": {"on_each_member's_sign": {"agree": 3, "disagree": 0}, "on_each_pair's_order": {"agree": 2, "disagree": 0, "too_close_to_tell": 1}, "mean_difference": -0.13, "mean_absolute_difference_as_percent_of_the_mean_size": 1.7, "mean_absolute_difference_in_changes_between_members_as_percent_of_their_mean_size": 5.6}, "CCSD(T) against ωB97M-V": {"on_each_member's_sign": {"agree": 3, "disagree": 0}, "on_each_pair's_order": {"agree": 2, "disagree": 0, "too_close_to_tell": 1}, "mean_difference": -0.03, "mean_absolute_difference_as_percent_of_the_mean_size": 0.4, "mean_absolute_difference_in_changes_between_members_as_percent_of_their_mean_size": 4.4}}}, {"quantity": "the adiabatic electron affinity, in eV", "methods_and_checks": ["Single points in PySCF, in a triple-zeta basis with diffuse functions (quadruple zeta for CCSD(T)), on ωB97X-D3(BJ) structures, with a shared spin–orbit shift and, unless the value is vertical, zero-point energy. A member may never have been made. Each ion has the lowest form that any start reached. Other isomers weren't searched for, and may lie lower. The check that follows covers only the members that are marked as within it. On 36 measured adiabatic electron affinities of transition metals' compounds (mostly oxides and carbonyls, with only two halides), ωB97M-V is off by a mean of 0.20 eV (9.8%), which passes the limit of 12% that was set beforehand, as do its trends."], "members": [{"member": "ZrCpBr2 (X = Cp)", "note": "The singlet of ZrCpBr2⁻ lies too close to its triplet to be sure of its spin.", "ωB97M-V": 1.12, "PBE0-D3(BJ)": 1.14, "r²SCAN-D4": 1.15, "B2GP-PLYP-D3(BJ)": 1.02, "CCSD(T)": 1.09}, {"member": "ZrClBr2 (X = Cl)", "note": "The singlet of ZrClBr2⁻ lies too close to its triplet to be sure of its spin.", "ωB97M-V": 1.5, "PBE0-D3(BJ)": 1.48, "r²SCAN-D4": 1.44, "B2GP-PLYP-D3(BJ)": 1.38, "CCSD(T)": 1.43}, {"member": "ZrBr3 (X = Br)", "note": "The singlet of ZrBr3⁻ lies too close to its triplet to be sure of its spin.", "ωB97M-V": 1.55, "PBE0-D3(BJ)": 1.52, "r²SCAN-D4": 1.48, "B2GP-PLYP-D3(BJ)": 1.41, "CCSD(T)": 1.48}], "agreement": {"margin": 0.05, "all methods": {"on_each_member's_sign": {"agree": 3, "disagree": 0}, "on_each_pair's_order": {"agree": 2, "disagree": 0, "too_close_to_tell": 1}}, "PBE0-D3(BJ) against ωB97M-V": {"on_each_member's_sign": {"agree": 3, "disagree": 0}, "on_each_pair's_order": {"agree": 2, "disagree": 0, "too_close_to_tell": 1}, "mean_difference": -0.01, "mean_absolute_difference_as_percent_of_the_mean_size": 1.7, "mean_absolute_difference_in_changes_between_members_as_percent_of_their_mean_size": 11.6}, "r²SCAN-D4 against ωB97M-V": {"on_each_member's_sign": {"agree": 3, "disagree": 0}, "on_each_pair's_order": {"agree": 2, "disagree": 0, "too_close_to_tell": 1}, "mean_difference": -0.0333, "mean_absolute_difference_as_percent_of_the_mean_size": 3.8, "mean_absolute_difference_in_changes_between_members_as_percent_of_their_mean_size": 23.3}, "B2GP-PLYP-D3(BJ) against ωB97M-V": {"on_each_member's_sign": {"agree": 3, "disagree": 0}, "on_each_pair's_order": {"agree": 2, "disagree": 0, "too_close_to_tell": 1}, "mean_difference": -0.12, "mean_absolute_difference_as_percent_of_the_mean_size": 8.6, "mean_absolute_difference_in_changes_between_members_as_percent_of_their_mean_size": 9.3}, "CCSD(T) against ωB97M-V": {"on_each_member's_sign": {"agree": 3, "disagree": 0}, "on_each_pair's_order": {"agree": 2, "disagree": 0, "too_close_to_tell": 1}, "mean_difference": -0.0567, "mean_absolute_difference_as_percent_of_the_mean_size": 4.1, "mean_absolute_difference_in_changes_between_members_as_percent_of_their_mean_size": 9.3}}}, {"quantity": "the peak of the total cross section for ionisation by electrons, in Å²", "methods_and_checks": ["The binary-encounter-Bethe (BEB) model, on PySCF's Hartree–Fock orbitals with its threshold moved to DFT's ionisation energy, or on G₀W₀'s levels from ωB97X-D3(BJ). Both have core potentials beyond Ne. On 1 measured peak cross section of a transition metal's compound, BEB on Hartree–Fock's levels is off by 0.30 Å² (2.0%), but that is too few to judge."], "members": [{"member": "ZrCpBr2 (X = Cp)", "BEB on Hartree–Fock's levels": 22.5, "BEB on G₀W₀'s levels": 25.3}, {"member": "ZrClBr2 (X = Cl)", "BEB on Hartree–Fock's levels": 14.8, "BEB on G₀W₀'s levels": 16.5}, {"member": "ZrBr3 (X = Br)", "BEB on Hartree–Fock's levels": 15.7, "BEB on G₀W₀'s levels": 17.4}], "agreement": {"BEB on G₀W₀'s levels against BEB on Hartree–Fock's levels": {"on_each_member's_sign": {"agree": 3, "disagree": 0}, "on_each_pair's_order": {"agree": 3, "disagree": 0}, "mean_difference": 2.07, "mean_absolute_difference_as_percent_of_the_mean_size": 11.7, "mean_absolute_difference_in_changes_between_members_as_percent_of_their_mean_size": 14.3}}}, {"quantity": "the mean static electronic polarisability, in Å³", "methods_and_checks": ["ωB97M-V without its VV10 term, in PySCF, with all electrons in x2c-TZVPPall and diffuse functions. The polarisability is the electronic part alone, from the dipole in small static fields. The check that follows covers only the members that are marked as within it. On 16 measured polarisabilities (of hydrides, halides, three metallocenes and OsO4), ωB97M-V is off by a mean of 0.31 Å³ (3.6%), which passes the limit of 6% that was set beforehand, as do its trends."], "members": [{"member": "ZrCpBr2 (X = Cp)", "ωB97M-V": 20.1}, {"member": "ZrClBr2 (X = Cl)", "ωB97M-V": 15.0}, {"member": "ZrBr3 (X = Br)", "ωB97M-V": 16.1}]}]}